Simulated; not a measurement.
{"formula": "BaRh2", "space_group": "Fd-3m", "property": "shifts of the vibrations at Γ with pressure", "method": {"name": "harmonic modes at Γ, from force constants by displacements in r²SCAN, in cells with 2% less and more volume, with the shape and atoms relaxed, in the same magnetic order", "program": "The DFT code, with our own scripts for the modes and their slopes", "known_error": "In our only test on a metal, Sb, the slope was nearly twice the measured one, while in 14 insulators without moments, half of 62 measured slopes, all under 10 cm⁻¹ per GPa, were met within 0.4."}, "notes": ["A Grüneisen parameter is −d ln ν/d ln V, and a slope is that times the frequency over the bulk modulus, both at zero pressure and 0 K.", "In our tests, two codes' Grüneisen parameters differed by up to 0.15 for lines above 170 cm⁻¹, and mostly by up to 0.4 for those from 90 to 150, and none under 90 was compared. For a line near 90 cm⁻¹ that pressure softens fast, they were −5.9 and −4.4.", "In our tests on 20 non-magnetic metals in r²SCAN, 1.5 times the k-points along each axis changed the highest line's Grüneisen parameter by 3% or less in 18, and by 10 and 14% in the other two.", "The k-points can move a metal's low modes far: in our tests a denser mesh raised one by half in one metal, and made a large imaginary one real in another.", "The remaining notes are on the crystal's structure and ground state.", "A real form can lie above another if it is made at high pressure or temperature. DFT can also misrank two forms, as r²SCAN puts rutile above anatase, and hcp Co above bcc."], "caution": "Some of these results are doubtful; see the notes after them.", "structure": {"origin_choice": 2, "cell": {"a": 7.859}, "sites": [["Ba", "8a", 0.125, 0.125, 0.125], ["Rh", "16d", 0.5, 0.5, 0.5]], "relaxed_in": "r²SCAN", "starting_structure": "a calculated one from the Materials Project"}, "values": {"highest_mode_slope_cm-1_per_GPa": 6.1, "highest_mode_gruneisen_parameter": 3.52, "least_gruneisen_parameter_of_modes_from_50_cm-1": -1.0, "modes": [{"frequency_cm-1": 55, "symmetry": "T1u", "allowed_in": "infrared", "gruneisen_parameter": 10.3, "slope_cm-1_per_GPa": 5.4, "kinetic_energy_and_motion": "Rh 83%, Ba 17%"}, {"frequency_cm-1": 97, "symmetry": "Eu", "allowed_in": "neither Raman nor infrared", "gruneisen_parameter": 2.2, "slope_cm-1_per_GPa": 2.1, "kinetic_energy_and_motion": "Rh 100%"}, {"frequency_cm-1": 98, "symmetry": "T2u", "allowed_in": "neither Raman nor infrared", "gruneisen_parameter": -1.0, "slope_cm-1_per_GPa": -0.9, "kinetic_energy_and_motion": "Rh 100%"}, {"frequency_cm-1": 121, "symmetry": "T2g", "allowed_in": "Raman", "gruneisen_parameter": 1.5, "slope_cm-1_per_GPa": 1.7, "kinetic_energy_and_motion": "Ba 100%"}, {"frequency_cm-1": 127, "symmetry": "T1u", "allowed_in": "infrared", "gruneisen_parameter": 2.5, "slope_cm-1_per_GPa": 3.0, "kinetic_energy_and_motion": "Rh 57%, Ba 43%"}, {"frequency_cm-1": 182, "symmetry": "A2u", "allowed_in": "neither Raman nor infrared", "gruneisen_parameter": 3.52, "slope_cm-1_per_GPa": 6.1, "kinetic_energy_and_motion": "Rh 100%"}], "bulk_modulus_GPa": 105}, "ground_state": {"method": "r²SCAN", "program": "dft", "energy_above_hull_meV_per_atom": 42, "magnetic_order": "ferromagnetic"}, "notes_on_the_results": {"notes": ["If it's really a metal, free electrons largely hide the infrared lines.", "A separate calculation of its harmonic spectrum, by frozen waves, found no imaginary mode at its own wavevectors.", "The remaining notes are on the crystal's structure and ground state.", "The crystal lies 42 meV per atom above another structure of this formula, one from our own calculations in space group P4_332.", "DFT often gives a metal weak moments that the real one lacks, so this one's may not be real."]}, "run_times": {"this_property": ["r²SCAN relaxation in a fixed cell, 3 runs (6 atoms, 9×9×9 k-mesh, spin-polarised, 1 step): 6 to 7 s each on 16 vCPUs (AMD EPYC), summing to 19 s.", "r²SCAN finite-difference Γ-point phonons with their ground state, 3 runs (6 atoms, 9×9×9 k-mesh, spin-polarised): 66 to 73 s each on 16 vCPUs (AMD EPYC), summing to 3.5 min.", "Together these used 61 vCPU-minutes."]}}